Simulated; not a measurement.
{"formula": "PbSiO3", "space_group": "P2/c", "property": "relaxed structure and ground state", "method": {"name": "LDA", "program": "dft", "in_general": "The crystal is relaxed with density functional theory in a plane-wave PAW code, using LDA, the local density approximation, with spin. DFT starts from a learned potential's guess (PET-MAD or PET-OMat) where that lies near the starting structure, and from the starting structure too where the guess goes far. A few collinear magnetic orders are tried wherever a moment survives, and the relaxation keeps the starting symmetry unless such an order lowers it. All this is at 0 K, for perfectly ordered crystals, without zero-point energy, spin–orbit coupling, a Hubbard U or long-range dispersion forces.", "caveats": ["Spin–orbit coupling, which is left out, may narrow this gap. In our tests on 186 insulators with lead, pooled over methods from PBE and r²SCAN to hybrids and G₀W₀, it took 0.3 eV off the gap in the median, and up to 1.4.", "Its PAW files were made for PBE, and in tests two programs' LDA formation energies typically differed by 0.01 eV per atom, and by 0.02 in oxides."]}, "structure": {"cell": {"a": 11.038, "b": 6.937, "c": 12.791, "beta": 119.45}, "sites": [["Pb", "4g", 0.1249, 0.4354, 0.1713], ["Pb", "4g", 0.1962, 0.1975, 0.904], ["Pb", "4g", 0.441, 0.1155, 0.3498], ["Si", "4g", 0.1382, 0.0938, 0.6115], ["Si", "4g", 0.2496, 0.32, 0.4636], ["Si", "4g", 0.4622, 0.3764, 0.8467], ["O", "2a", 0, 0, 0], ["O", "2f", 0.5, 0.7258, 0.25], ["O", "4g", 0.0958, 0.2148, 0.6978], ["O", "4g", 0.1363, 0.4515, 0.355], ["O", "4g", 0.1859, 0.2672, 0.5516], ["O", "4g", 0.2458, 0.0791, 0.1715], ["O", "4g", 0.2861, 0.1255, 0.417], ["O", "4g", 0.3606, 0.442, 0.2895], ["O", "4g", 0.3878, 0.4523, 0.543], ["O", "4g", 0.3993, 0.2092, 0.8936]], "relaxed_in": "LDA", "starting_structure": "a measured one from the Crystallography Open Database", "before_relaxation": {"space_group": "P2/c", "cell": {"a": 11.23, "b": 7.08, "c": 12.951, "beta": 119.57}, "sites": [["Pb", "4g", 0.1292, 0.4333, 0.1739], ["Pb", "4g", 0.199, 0.1959, 0.9001], ["Pb", "4g", 0.4373, 0.1143, 0.3469], ["Si", "4g", 0.1378, 0.093, 0.6086], ["Si", "4g", 0.2494, 0.3176, 0.4616], ["Si", "4g", 0.4641, 0.3746, 0.8461], ["O", "2a", 0, 0, 0], ["O", "2f", 0.5, 0.7249, 0.25], ["O", "4g", 0.1005, 0.2065, 0.6964], ["O", "4g", 0.1399, 0.4503, 0.3538], ["O", "4g", 0.1842, 0.2542, 0.5424], ["O", "4g", 0.2501, 0.0735, 0.171], ["O", "4g", 0.289, 0.1272, 0.4159], ["O", "4g", 0.3626, 0.4442, 0.2868], ["O", "4g", 0.3838, 0.4403, 0.5419], ["O", "4g", 0.3999, 0.2125, 0.8929]]}}, "values": {"volume_Å3_per_atom": 14.21, "density_g_per_cm3": 6.62, "formation_energy_eV_per_atom": -2.446, "band_gap_eV": 2.99, "least_direct_gap_eV": 3.02, "magnetic_order": "none"}, "measured": ["Measured at an unlisted temperature: a = 11.230 Å, b = 7.080 Å, c = 12.951 Å and β = 119.57° (Boucher and Peacor, Zeitschrift für Kristallographie 126, 98, 1968; COD 9008141). The relaxed volume is 4.8% smaller. In the measured cell, the relaxed fractional coordinates put every atom within 0.15 Å of its measured place."], "notes_on_the_results": {"notes": ["Relaxed PbSiO₃: space group P2/c, 60 atoms in the primitive cell, 14.21 Å³ per atom, 6.62 g/cm³", "Neighbours: Pb1 has 6 O at 2.28 to 2.84 Å. Pb2 and Pb3 have 5 O (4 at 2.25 to 2.52 and 1 at 2.82 to 2.93 Å) [1 more O at 3.14 to 3.19 Å]. Si1, Si2 and Si3 have 4 O at 1.59 to 1.65 Å [SiO₄ tetrahedron, angles 102 to 117°]. O1 has 2 Si at 1.63 Å (180° apart). O2 and O9 have 2 Si at 1.64 to 1.65 Å (126 to 129° apart). O3 and O10 have 1 Si at 1.61 to 1.63 Å and 3 Pb (2 at 2.31 to 2.49 and 1 at 2.82 to 2.93 Å). O4 has 1 Si at 1.62 Å and 3 Pb (1 at 2.29, 1 at 2.52 and 1 at 2.74 Å). O5 has 2 Si at 1.64 and 1.65 Å (146° apart) and 1 Pb at 2.84 Å. O6 has 1 Si at 1.59 Å and 2 Pb at 2.25 and 2.81 Å. O7 and O8 have 1 Si at 1.60 Å and 2 Pb at 2.26 to 2.42 Å. The shortest Si–Si distance is 2.93 Å, Pb–Si 3.37 Å and Pb–Pb 3.39 Å.", "Formation energy: −2.446 eV per atom, from fcc Pb (space group Fm-3m), Si (space group Fd-3m) and O₂ molecules.", "Magnetism: no moments survive from a start with parallel spins.", "Band gap (LDA): 2.99 eV, indirect, from the zone-boundary point k = (0.5, 0.5, 0) to the zone-boundary point k = (0, 0.5, 0). The least direct gap is 3.02 eV, at the zone-boundary point k = (0, 0.5, 0). Spin–orbit coupling, which is left out, may narrow this gap. In our tests on 186 insulators with lead, pooled over methods from PBE and r²SCAN to hybrids and G₀W₀, it took 0.3 eV off the gap in the median, and up to 1.4. Here k is in the reciprocal axes of the conventional cell."]}, "run_times": {"this_calculation": ["The learned potential PET-MAD, first guess at the structure, which DFT may not use (60 atoms): 14 s on 4 vCPUs (Intel Xeon).", "LDA single point, 2 runs (60 atoms): 26 s (12 k-points, spin-polarised) and 95 s (48 k-points) on 16 vCPUs (Intel Xeon).", "LDA relaxation (60 atoms, 12 k-points, 7 steps): 32 s on 16 vCPUs (Intel Xeon).", "LDA single point with band energies, 3 runs (60 atoms, 12 k-points): from 27 s (bands at 38 k-points) to 76 s (bands at 50 k-points) on 16 vCPUs, summing to 2.4 min.", "Together these used 81 vCPU-minutes."]}}